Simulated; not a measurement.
{"formula": "Ag2SnGeS4", "space_group": "Pmn2_1", "property": "point defect", "of": {"defect": "Sn on Ag's site"}, "method": {"name": "DD-RSH-CAM supercell at one k-point, with the atoms held where r²SCAN left them after a search in PBEsol, and corrected for its size", "program": "VASP 6.6.1, with our DFT code for the band gap and the permittivities, our DFT code for the step to the valence-band top, and pydefect 0.10.1 for the correction", "known_error": "This sort of defect wasn't checked systematically, but donors' levels deeper than 0.1 eV were 0.4 eV from measured ones on average, and anion vacancies' 0.2 eV. Any check of this hybrid's levels against measurement, here or in the notes, used r²SCAN's step from the supercell's highest filled level to the valence-band top. None was repeated with the hybrid's own step, which is used here. That step is calculated in our DFT code, and is taken to be the same in VASP."}, "notes": ["Charges from +3 to +1 were calculated, in a supercell of 64 atoms whose images lie 12.5 Å apart. There, at one mean-value k-point, away from Γ, VASP relaxed twelve defect structures with PBEsol, and then, with r²SCAN, the best at each charge that the defect held. A relaxation stops, often at its first step in the second functional, once it is predicted to gain under 4 meV more in the first or 8 meV in the second, and that gain is counted. One that runs out of steps may have up to 50 meV left. The size correction (after Kumagai and Oba) uses a static permittivity of 10 to 25 by axis.", "Only the nearest neighbours are listed, so longer bonds may be left out.", "The remaining notes are on the crystal's structure and ground state.", "r²SCAN puts Cu's and Ag's filled d levels too high, so such a compound's gap is typically 0.6 to 1.1 eV too narrow, and can close."], "caution": "Some of these results are doubtful; see the notes after them.", "values": {"host_band_gap_eV": 2.34, "stable_charges": [1, 0], "further_charges_may_be_stable": true, "transition_levels": [{"charges": "+1/0", "above_valence_band_eV": null, "below_conduction_band_eV": null}]}, "structure": {"cell": {"a": 9.177, "b": 6.549, "c": 6.229}, "sites": [["Ag", "4b", 0.2464, 0.2007, 0], ["Sn", "2a", 0, 0.7357, 0.0324], ["Ge", "2a", 0, 0.3385, 0.4964], ["S", "2a", 0, 0.347, 0.1324], ["S", "2a", 0, 0.663, 0.6123], ["S", "4b", 0.2037, 0.1863, 0.5945]], "relaxed_in": "r²SCAN", "starting_structure": "a calculated one from the Alexandria database"}, "ground_state": {"method": "r²SCAN", "program": "our DFT code", "energy_above_hull_meV_per_atom": 11, "magnetic_order": "none"}, "notes_on_the_results": {"notes": ["VASP then ran DD-RSH-CAM on three of the defect's structures and on the perfect cell, with the atoms held. Those are the states that were stable in r²SCAN or might become so, and the hybrid hasn't tested any other charge. The valence-band top is the perfect cell's highest level, moved by DD-RSH-CAM's own step from its k-point to the true top, and the gap of 2.3 eV is DD-RSH-CAM's by our DFT code. These values leave out spin–orbit coupling, which narrows the ground state's gap by 0.02 eV. The step from the perfect cell's highest filled level to the valence-band top is 0.46 eV, by two DD-RSH-CAM runs in our DFT code on r²SCAN's structures: the perfect supercell at its one k-point, and the crystal's own cell on a k-mesh. Having only one k-point shifts that level, usually downwards through the exact exchange, and counting the step from it cancels that error. DD-RSH-CAM's share of exact exchange falls from 100% at short range to 13% at long range, which is the inverse of the crystal's electronic permittivity, and is half way between at 0.4 Å.", "As the Fermi level rises through the gap, the defect's charge goes from +1 to 0. (+1/0) isn't settled: at a charge of 0, its electron might trap itself in so polar a crystal, and no distortion that would trap it was calculated. It isn't known whether the defect can turn negative.", "Counting from the valence-band top, the study from r²SCAN's energies, in HSE06's gap of 2.2 eV, has (+1/0) not settled.", "At a charge of +1, it has 5 S at 2.74 to 3.17 Å, where Ag had 4 S at 2.56 to 2.64 Å, and lies 0.3 Å off the site."]}, "run_times": {"this_property": ["Our DFT code, r²SCAN DFPT permittivity and Born charges with their ground state (16 atoms, 36 k-points, 567-point k-mesh for the density and further k-points of its own for the field's response): 4.0 min on 16 vCPUs (AMD EPYC).", "Our DFT code, RPA@r²SCAN dielectric matrix at one q-point with its ground state (16 atoms, 2 k-points, 1,562 empty bands, 150 eV screening cutoff): 79 s on 16 vCPUs (Intel Xeon).", "Our DFT code, DD-RSH-CAM single point (16 atoms, 24 k-points): 68 s on 16 vCPUs (AMD EPYC).", "Our DFT code, DD-RSH-CAM's screened stand-in single point with band energies (16 atoms, 24 k-points, bands at 9 k-points): 3.1 min on 16 vCPUs (AMD EPYC).", "Our DFT code, r²SCAN single point (16 atoms, 24 k-points): 12 s on 4 vCPUs (AMD EPYC).", "Our DFT code, HSE06 single point with band energies (16 atoms, 24 k-points, bands at 9 k-points): 3.4 min on 16 vCPUs (AMD EPYC).", "Our DFT code, r²SCAN single point with band energies (16 atoms, 64 k-points, bands at 4 k-points): 21 s on 4 vCPUs (Intel Xeon).", "Our DFT code, r²SCAN DFPT Γ-point phonons, permittivity and Born charges with their ground state (16 atoms, 36 k-points, 567-point k-mesh for the density and further k-points of its own for the field's response): 5.6 min on 16 vCPUs (AMD EPYC).", "pydefect, finite-size charge corrections, 18 runs: 2 to 3 s each on 4 vCPUs (AMD EPYC), summing to 43 s.", "Our DFT code, DD-RSH-CAM single point of the perfect supercell for the step to the valence-band top (64 atoms, 1 k-point): 1.8 min on 16 vCPUs (Intel Xeon).", "Our DFT code, DD-RSH-CAM single point with band edges for the step to the valence-band top (16 atoms, 48 k-points): 3.8 min on 16 vCPUs (Intel Xeon).", "Its runs, timed or not, include those on the perfect crystal, and the semilocal search for the defect's structures."]}}